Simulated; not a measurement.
{"material": "CoSi₂ on BeTe(001)", "family": "semiconductors under one contact", "design": {"semiconductor": "BeTe", "face": "(001)", "contact": "CoSi2"}, "name": "CoSi₂ on BeTe(001)", "semiconductor": "BeTe", "semiconductor_face": "(001)", "contact": "CoSi2", "contact_structure": "fluorite type", "contact_space_group": "Fm-3m", "spin": "none, so any magnetic order is left out", "terminating_element": null, "segregated_element": null, "method": "Periodic cells of alternating semiconductor and contact, each with two interfaces and its own orientation of the contact, which takes the strain. The learned potential PET-MAD chose each cell's endings and arrangement. Our DFT code then relaxed all but the semiconductor's middle in r²SCAN (PAW, 480 eV). A barrier joins r²SCAN's Fermi level to the bulk's HSE06 band edges through the electrostatic potential in that middle, with spin–orbit coupling in the valence edge. It and the interface energy are means of the cell's two interfaces. The interface energy is against the bulk semiconductor and the strained contact, whose strain energy is the learned potential's, at the chemical potentials given, which are in the middle of any range that is left free, and against the pure element for any added atoms. That with no reservoir has each cell at the potentials that favour it least, of those that the two crystals allow. A relaxation has settled once its forces are under 0.12 eV/Å and the next step promises under 0.03 eV, or once they are under 0.35 eV/Å and two steps have gained under 0.03 eV.", "check_against_measurements": {"summary": "The calculated electron barriers were compared with 84 published values, for cleanly laid metals and a few silicides on 16 semiconductors, and their difference between two semiconductors under one contact was 0.42 eV off (root mean square), or 0.38 eV without two partly finished cases. Diamond, SiC, GaN and ZnO were then set aside, as their barriers had been 0.6 to 1.2 eV off in separate checks of changing the contact, and on the other eleven it was 0.30 eV off, against 0.58 eV for predicting none, with barriers that were 0.16 eV too low on average, and nearly 0.4 eV on ZnS, ZnTe and CdTe. The difference between two contacts on one III–V crystal was worse than predicting none, and so was that between two nitrides or other such compounds on Si or Ge. On Ge, counting a later comparison, six of the seven contacts that were calculated under 0.35 eV measure 0.49 to 0.60. The ordered alloys, InAs, GaSb, AlSb, AlP, BP, BAs, BeTe, CdSe, the polar faces of CdS, compound contacts on any of these but Si and Ge, hole barriers, interface energies and the effect of changing the face are unchecked.", "properties": {"electron barrier": {"bar": "missed, with an error in a change of 0.42 eV, against a bar of 0.40 and 1.50 for predicting no change, once two partly finished cases are counted", "least_change_taken_as_resolved": "0.45 eV"}}, "failed": {"a barrier's change between two contacts on one III–V crystal": "an error in a change of 0.22 eV, against a bar of 0.40 and 0.17 for predicting no change", "a barrier's change between two nitrides or other such compounds on Si or Ge": "an error in a change of 0.36 eV, against a bar of 0.40 and 0.26 for predicting no change"}}, "notes": ["every interface is clean and at 0 K; the search lets the outer 3 to 4 Å of each crystal mix, which for a reactive metal can take up most or all of the contact, as that may be only 11 Å thick", "the search is short and can miss the lowest arrangement, and the barriers have no image lowering or band bending", "the k-mesh is shifted to leave out the zone's centre, so states at a band's very edge aren't sampled; a negative barrier means that the Fermi level lies in the band, and its size is rough", "VASP supplied the band edges' small steps from the k-mesh to the true extrema, and the spin–orbit shift"], "caution": "Some of these results are doubtful; see the notes after them.", "electron_barrier_eV": 2.16, "hole_barrier_eV": 0.24, "hse06_band_gap_eV": 2.41, "interface_energy_J_per_m2": 1.61, "interface_energy_with_no_reservoir_J_per_m2": 2.08, "values_are": "means over the cells", "cells_without_a_result": 0, "barrier_standard_error_eV": 0.14, "barrier_standard_error_is": "from these cells' scatter", "chemical_potentials_against_the_elements_eV": {"Be": -0.47, "Te": -0.47, "Co": -0.62, "Si": -0.31}, "cells": [{"contact_face": "(110)", "contact_strains_percent": [6.5, 0.4], "area_angstrom2": 64.1, "formula": "Be31Co24Si48Te36", "electron_barrier_eV": 2.27, "hole_barrier_eV": 0.14, "interface_energy_J_per_m2": 1.52, "rough_electron_barriers_at_the_semiconductors_upper_and_lower_faces_from_the_field_in_its_middle_eV": [2.08, 2.46], "k_mesh": [6, 2, 1], "largest_force_eV_per_angstrom": 0.095, "relaxation_settled": true, "thickest_mixed_layer_angstrom": 0.0, "contact_atoms": 72, "contact_atoms_over_3.6_angstrom_from_the_semiconductors": 53, "structure_from_the_learned_potential": {"lattice_angstrom": [[4.002, 4.002, 0.0], [-8.005, 8.005, 0.0], [2.747, -2.668, 39.46]], "species": ["Si", "Si", "Si", "Si", "Co", "Si", "Si", "Co", "Co", "Co", "Co", "Si", "Si", "Si", "Si", "Si", "Si", "Co", "Te", "Te", "Te", "Te", "Be", "Be", "Be", "Te", "Te", "Te", "Te", "Be", "Be", "Be", "Be", "Te", "Te", "Te", "Te", "Be", "Be", "Be", "Be", "Te", "Te", "Te", "Te", "Be", "Be", "Be", "Be", "Te", "Te", "Te", "Te", "Be", "Be", "Be", "Be", "Te", "Te", "Te", "Te", "Be", "Be", "Be", "Be", "Te", "Te", "Te", "Te", "Be", "Be", "Be", "Be", "Te", "Te", "Te", "Te", "Be", "Be", "Be", "Te", "Te", "Te", "Te", "Be", "Co", "Co", "Si", "Si", "Si", "Si", "Si", "Si", "Co", "Co", "Co", "Si", "Co", "Si", "Si", "Si", "Si", "Si", "Co", "Co", "Co", "Si", "Si", "Si", "Si", "Si", "Si", "Co", "Co", "Co", "Si", "Si", "Si", "Si", "Si", "Si", "Co", "Co", "Co", "Si", "Si", "Si", "Si", "Si", "Si", "Co", "Co", "Co", "Si", "Si", "Si", "Si", "Si", "Si"], "cartesian_positions_angstrom": [[-5.593, 7.746, -15.293], [1.587, 4.277, -15.287], [-3.704, 9.623, -15.27], [-0.294, 2.406, -15.265], [2.002, 2.01, -15.212], [-0.962, 7.017, -15.102], [-3.04, 5.008, -15.103], [-0.729, 4.694, -15.102], [-3.275, 7.332, -15.106], [-6.657, 6.723, -13.606], [2.656, 5.298, -13.604], [3.112, 3.123, -13.581], [-7.108, 8.902, -13.577], [0.46, 5.68, -13.498], [-4.462, 6.341, -13.503], [-1.742, 3.541, -13.441], [-2.26, 8.479, -13.441], [-4.002, 4.007, -13.089], [-0.235, 2.436, -11.534], [-3.759, 9.587, -11.53], [-0.065, 6.27, -11.113], [-3.933, 5.755, -11.117], [-1.976, 2.017, -9.805], [-2.019, 10.0, -9.803], [-2.0, 6.005, -9.731], [2.022, 3.957, -8.616], [-6.023, 8.06, -8.614], [-1.951, 4.009, -8.384], [-2.045, 8.003, -8.384], [4.003, 4.004, -7.183], [0.142, 4.006, -7.079], [-4.142, 8.005, -7.08], [-4.0, 4.004, -7.005], [0.016, 1.988, -5.672], [0.011, 5.995, -5.637], [-4.012, 6.014, -5.637], [-4.016, 10.02, -5.672], [-6.004, 6.004, -4.245], [2.001, 2.001, -4.245], [2.001, 6.004, -4.245], [-2.001, 6.004, -4.245], [-6.004, 8.005, -2.83], [2.001, 4.002, -2.83], [-2.001, 4.002, -2.83], [-2.001, 8.005, -2.83], [0.0, 8.005, -1.415], [-4.002, 8.005, -1.415], [0.0, 0.0, -1.415], [0.0, 4.002, -1.415], [-4.002, 6.004, 0.0], [-4.002, 10.006, 0.0], [0.0, 2.001, 0.0], [0.0, 6.004, 0.0], [2.001, 6.004, 1.415], [-2.001, 6.004, 1.415], [-2.001, 10.006, 1.415], [2.001, 2.001, 1.415], [-2.001, 4.002, 2.83], [-2.001, 8.005, 2.83], [-6.004, 8.005, 2.83], [2.001, 4.002, 2.83], [0.0, 0.0, 4.245], [0.0, 4.002, 4.245], [-4.002, 4.002, 4.245], [-4.002, 8.005, 4.245], [-0.019, 2.015, 5.631], [-0.014, 6.022, 5.682], [-3.982, 5.984, 5.692], [-3.994, 9.988, 5.634], [1.992, 2.028, 6.981], [-2.009, 9.87, 7.071], [-2.001, 2.142, 7.084], [-1.985, 5.962, 7.199], [-6.054, 7.968, 8.326], [1.997, 4.052, 8.385], [-1.976, 7.976, 8.662], [-2.052, 4.009, 8.641], [-0.001, 0.014, 9.712], [-4.114, 7.954, 9.708], [0.02, 4.009, 9.828], [-4.216, 10.054, 11.061], [0.299, 1.923, 11.134], [-4.311, 6.144, 11.455], [0.501, 5.757, 11.539], [-2.219, 8.68, 11.874], [-5.891, 9.994, 13.105], [-3.167, 7.402, 13.436], [1.622, 4.264, 13.474], [-5.462, 7.755, 13.482], [-0.999, 6.942, 13.52], [-0.24, 2.486, 13.534], [-2.784, 5.107, 13.612], [-3.657, 9.566, 13.569], [-0.622, 4.686, 13.625], [-1.236, 1.295, 15.127], [-6.59, 6.723, 15.115], [-6.919, 9.048, 15.138], [-3.936, 4.033, 15.206], [-4.921, 11.006, 15.162], [-4.265, 6.353, 15.265], [0.476, 5.737, 15.29], [-2.217, 8.375, 15.304], [-1.656, 3.614, 15.315], [-5.919, 10.017, 16.969], [-0.574, 4.675, 17.073], [-3.273, 7.362, 17.085], [-0.957, 6.979, 17.076], [-3.608, 9.689, 17.028], [1.738, 4.322, 17.033], [-5.585, 7.709, 17.033], [-0.22, 2.35, 17.026], [-2.886, 5.059, 17.078], [-1.239, 1.335, 18.831], [-3.921, 4.01, 18.864], [-6.612, 6.701, 18.85], [-4.327, 6.3, 18.857], [-6.941, 9.008, 18.827], [-1.628, 3.618, 18.852], [-4.911, 11.042, 18.829], [0.482, 5.723, 18.854], [-2.203, 8.419, 18.856], [-0.569, 4.661, 20.633], [-3.263, 7.353, 20.631], [-5.942, 10.035, 20.651], [-3.66, 9.644, 20.631], [1.738, 4.332, 20.656], [-0.973, 6.944, 20.633], [-0.233, 2.356, 20.657], [-2.849, 5.069, 20.634], [-5.552, 7.754, 20.632], [-3.908, 3.994, 22.397], [-6.609, 6.7, 22.407], [-1.258, 1.346, 22.515], [-6.96, 9.014, 22.458], [-1.576, 3.655, 22.457], [-4.308, 6.305, 22.403], [0.445, 5.68, 22.451], [-2.206, 8.395, 22.402], [-4.929, 11.048, 22.464]]}, "structure_relaxed_in_r2scan": {"lattice_angstrom": [[4.002, 4.002, 0.0], [-8.005, 8.005, 0.0], [2.74, -2.657, 39.533]], "species": ["Si", "Si", "Si", "Si", "Co", "Si", "Si", "Co", "Co", "Co", "Co", "Si", "Si", "Si", "Si", "Si", "Si", "Co", "Te", "Te", "Te", "Te", "Be", "Be", "Be", "Te", "Te", "Te", "Te", "Be", "Be", "Be", "Be", "Te", "Te", "Te", "Te", "Be", "Be", "Be", "Be", "Te", "Te", "Te", "Te", "Be", "Be", "Be", "Be", "Te", "Te", "Te", "Te", "Be", "Be", "Be", "Be", "Te", "Te", "Te", "Te", "Be", "Be", "Be", "Be", "Te", "Te", "Te", "Te", "Be", "Be", "Be", "Be", "Te", "Te", "Te", "Te", "Be", "Be", "Be", "Te", "Te", "Te", "Te", "Be", "Co", "Co", "Si", "Si", "Si", "Si", "Si", "Si", "Co", "Co", "Co", "Si", "Co", "Si", "Si", "Si", "Si", "Si", "Co", "Co", "Co", "Si", "Si", "Si", "Si", "Si", "Si", "Co", "Co", "Co", "Si", "Si", "Si", "Si", "Si", "Si", "Co", "Co", "Co", "Si", "Si", "Si", "Si", "Si", "Si", "Co", "Co", "Co", "Si", "Si", "Si", "Si", "Si", "Si"], "cartesian_positions_angstrom": [[-5.606, 7.734, -15.282], [1.609, 4.285, -15.283], [-3.696, 9.633, -15.276], [-0.303, 2.383, -15.274], [2.003, 2.007, -15.22], [-0.959, 7.022, -15.102], [-3.039, 4.992, -15.098], [-0.716, 4.685, -15.114], [-3.282, 7.329, -15.114], [-6.662, 6.72, -13.606], [2.662, 5.297, -13.605], [3.103, 3.113, -13.55], [-7.101, 8.905, -13.549], [0.468, 5.705, -13.503], [-4.468, 6.31, -13.504], [-1.716, 3.551, -13.398], [-2.286, 8.468, -13.402], [-4.004, 4.007, -13.097], [-0.213, 2.435, -11.51], [-3.789, 9.585, -11.509], [-0.052, 6.245, -11.106], [-3.956, 5.771, -11.105], [-1.971, 2.026, -9.792], [-2.033, 9.988, -9.789], [-2.003, 6.007, -9.73], [2.02, 3.963, -8.607], [-6.022, 8.05, -8.604], [-1.95, 4.011, -8.388], [-2.054, 8.001, -8.387], [4.001, 4.004, -7.164], [0.133, 4.01, -7.069], [-4.135, 8.001, -7.067], [-4.003, 4.004, -7.01], [0.018, 1.991, -5.676], [0.011, 5.998, -5.641], [-4.013, 6.01, -5.641], [-4.021, 10.019, -5.676], [-6.004, 6.004, -4.245], [2.001, 2.001, -4.245], [2.001, 6.004, -4.245], [-2.001, 6.004, -4.245], [-6.004, 8.005, -2.83], [2.001, 4.002, -2.83], [-2.001, 4.002, -2.83], [-2.001, 8.005, -2.83], [0.0, 8.005, -1.415], [-4.002, 8.005, -1.415], [0.0, 0.0, -1.415], [0.0, 4.002, -1.415], [-4.002, 6.004, 0.0], [-4.002, 10.006, 0.0], [0.0, 2.001, 0.0], [0.0, 6.004, 0.0], [2.001, 6.004, 1.415], [-2.001, 6.004, 1.415], [-2.001, 10.006, 1.415], [2.001, 2.001, 1.415], [-2.001, 4.002, 2.83], [-2.001, 8.005, 2.83], [-6.004, 8.005, 2.83], [2.001, 4.002, 2.83], [0.0, 0.0, 4.245], [0.0, 4.002, 4.245], [-4.002, 4.002, 4.245], [-4.002, 8.005, 4.245], [-0.017, 2.017, 5.631], [-0.016, 6.026, 5.685], [-3.983, 5.981, 5.699], [-3.989, 9.987, 5.637], [1.995, 2.027, 6.972], [-2.009, 9.875, 7.07], [-1.997, 2.134, 7.067], [-1.984, 5.959, 7.183], [-6.06, 7.97, 8.321], [1.999, 4.051, 8.371], [-1.985, 7.976, 8.67], [-2.038, 4.003, 8.625], [-0.004, 0.02, 9.692], [-4.13, 7.964, 9.691], [0.038, 4.008, 9.806], [-4.217, 10.058, 11.038], [0.276, 1.926, 11.12], [-4.305, 6.153, 11.434], [0.514, 5.754, 11.494], [-2.18, 8.606, 11.854], [-5.895, 9.997, 13.082], [-3.172, 7.397, 13.453], [1.624, 4.282, 13.417], [-5.464, 7.74, 13.434], [-0.992, 6.948, 13.49], [-0.231, 2.493, 13.511], [-2.783, 5.103, 13.574], [-3.66, 9.559, 13.527], [-0.618, 4.69, 13.609], [-1.243, 1.31, 15.117], [-6.595, 6.707, 15.092], [-6.925, 9.045, 15.106], [-3.937, 4.026, 15.205], [-4.926, 11.011, 15.124], [-4.275, 6.343, 15.235], [0.466, 5.724, 15.273], [-2.209, 8.375, 15.287], [-1.648, 3.629, 15.29], [-5.93, 10.021, 16.935], [-0.569, 4.661, 17.059], [-3.277, 7.376, 17.053], [-0.953, 6.982, 17.051], [-3.607, 9.706, 16.996], [1.76, 4.35, 17.011], [-5.595, 7.7, 16.99], [-0.247, 2.322, 17.009], [-2.898, 5.06, 17.051], [-1.249, 1.34, 18.865], [-3.923, 4.014, 18.855], [-6.605, 6.705, 18.825], [-4.297, 6.324, 18.852], [-6.92, 9.035, 18.812], [-1.602, 3.653, 18.863], [-4.94, 11.014, 18.815], [0.443, 5.702, 18.865], [-2.23, 8.394, 18.844], [-0.575, 4.676, 20.676], [-3.261, 7.357, 20.645], [-5.932, 10.025, 20.661], [-3.611, 9.684, 20.65], [1.758, 4.348, 20.703], [-0.939, 6.994, 20.658], [-0.261, 2.341, 20.704], [-2.897, 5.04, 20.66], [-5.592, 7.704, 20.654], [-3.905, 4.001, 22.466], [-6.619, 6.705, 22.469], [-1.252, 1.342, 22.581], [-6.93, 9.039, 22.514], [-1.56, 3.67, 22.524], [-4.29, 6.333, 22.466], [0.424, 5.672, 22.525], [-2.233, 8.378, 22.465], [-4.963, 11.021, 22.526]]}}, {"contact_face": "(100)", "contact_strains_percent": [6.5, 6.5], "area_angstrom2": 64.1, "formula": "Be32Co24Si40Te36", "electron_barrier_eV": 1.73, "hole_barrier_eV": 0.68, "interface_energy_J_per_m2": 1.13, "k_mesh": [4, 4, 1], "largest_force_eV_per_angstrom": 0.052, "relaxation_settled": true, "thickest_mixed_layer_angstrom": 0.0, "contact_atoms": 64, "contact_atoms_over_3.6_angstrom_from_the_semiconductors": 48, "structure_from_the_learned_potential": {"lattice_angstrom": [[8.005, 0.0, 0.0], [0.0, 8.005, 0.0], [-3.999, -4.011, 38.387]], "species": ["Co", "Co", "Co", "Co", "Si", "Si", "Si", "Si", "Si", "Si", "Si", "Si", "Co", "Co", "Co", "Co", "Te", "Te", "Te", "Te", "Be", "Be", "Be", "Be", "Te", "Te", "Te", "Te", "Be", "Be", "Be", "Be", "Te", "Te", "Te", "Te", "Be", "Be", "Be", "Be", "Te", "Te", "Te", "Te", "Be", "Be", "Be", "Be", "Te", "Te", "Te", "Te", "Be", "Be", "Be", "Be", "Te", "Te", "Te", "Te", "Be", "Be", "Be", "Be", "Te", "Te", "Te", "Te", "Be", "Be", "Be", "Be", "Te", "Te", "Te", "Te", "Be", "Be", "Be", "Be", "Te", "Te", "Te", "Te", "Co", "Co", "Co", "Co", "Si", "Si", "Si", "Si", "Si", "Si", "Si", "Si", "Co", "Co", "Co", "Co", "Si", "Si", "Si", "Si", "Si", "Si", "Si", "Si", "Co", "Co", "Co", "Co", "Si", "Si", "Si", "Si", "Si", "Si", "Si", "Si", "Co", "Co", "Co", "Co", "Si", "Si", "Si", "Si", "Si", "Si", "Si", "Si"], "cartesian_positions_angstrom": [[6.014, 2.008, -15.433], [6.014, 6.01, -15.433], [2.012, 6.01, -15.433], [2.012, 2.008, -15.433], [0.014, 2.001, -14.175], [0.014, 6.003, -14.175], [4.017, 6.003, -14.175], [4.017, 2.001, -14.175], [6.011, 4.011, -14.146], [6.011, 0.009, -14.146], [2.009, 0.009, -14.146], [2.009, 4.011, -14.146], [8.012, 8.004, -12.986], [8.012, 4.001, -12.986], [4.01, 4.001, -12.986], [4.01, 8.004, -12.986], [8.006, 2.003, -11.324], [8.006, 6.006, -11.324], [4.003, 6.006, -11.324], [4.003, 2.003, -11.325], [6.003, 2.001, -9.911], [2.001, 6.003, -9.911], [2.001, 2.002, -9.911], [6.003, 6.003, -9.911], [6.007, 8.005, -8.499], [2.004, 0.001, -8.499], [2.004, 4.003, -8.497], [6.007, 4.003, -8.498], [8.007, 0.002, -7.079], [4.004, 0.002, -7.079], [8.007, 4.004, -7.077], [4.004, 4.004, -7.078], [4.004, 6.005, -5.661], [4.004, 2.001, -5.661], [0.001, 6.005, -5.661], [0.001, 2.001, -5.661], [6.004, 2.001, -4.245], [6.004, 6.004, -4.245], [2.001, 2.001, -4.245], [2.001, 6.004, -4.245], [6.004, 4.002, -2.83], [6.004, 8.005, -2.83], [2.001, 4.002, -2.83], [2.001, 8.005, -2.83], [0.0, 0.0, -1.415], [0.0, 4.002, -1.415], [4.002, 0.0, -1.415], [4.002, 4.002, -1.415], [0.0, 2.001, 0.0], [0.0, 6.004, 0.0], [4.002, 2.001, 0.0], [4.002, 6.004, 0.0], [2.001, 6.004, 1.415], [2.001, 2.001, 1.415], [6.004, 6.004, 1.415], [6.004, 2.001, 1.415], [2.001, 8.005, 2.83], [2.001, 4.002, 2.83], [6.004, 8.005, 2.83], [6.004, 4.002, 2.83], [4.002, 4.002, 4.245], [4.002, 0.0, 4.245], [8.005, 4.002, 4.245], [8.005, 0.0, 4.245], [4.0, 6.002, 5.659], [4.0, 2.0, 5.659], [-0.0, 6.002, 5.659], [-0.0, 2.0, 5.659], [1.999, 2.001, 7.079], [6.001, 6.003, 7.077], [1.999, 6.003, 7.079], [6.001, 2.001, 7.077], [6.001, -0.002, 8.496], [1.998, -0.002, 8.497], [6.001, 4.001, 8.496], [1.998, 4.001, 8.497], [3.999, 0.0, 9.913], [8.0, 0.0, 9.913], [8.0, 4.002, 9.913], [3.999, 4.002, 9.913], [7.998, 6.002, 11.326], [7.998, 2.0, 11.326], [3.995, 2.0, 11.326], [3.995, 6.002, 11.326], [5.996, 6.0, 12.988], [1.994, 1.997, 12.988], [5.996, 1.997, 12.988], [1.994, 6.0, 12.988], [2.009, 3.999, 14.152], [6.011, -0.004, 14.152], [6.011, 3.999, 14.152], [2.009, -0.004, 14.152], [8.001, 6.003, 14.182], [8.001, 2.001, 14.182], [3.998, 6.003, 14.181], [3.998, 2.001, 14.182], [0.004, 3.999, 15.439], [4.006, 3.999, 15.439], [0.004, -0.003, 15.439], [4.006, -0.003, 15.439], [2.007, -0.003, 16.672], [2.007, 3.999, 16.672], [6.01, -0.003, 16.672], [6.01, 3.999, 16.672], [0.011, 2.0, 16.69], [0.011, 6.002, 16.69], [4.013, 2.0, 16.69], [4.013, 6.002, 16.69], [6.012, 5.998, 17.938], [6.012, 1.995, 17.938], [2.009, 5.998, 17.938], [2.009, 1.995, 17.938], [0.011, 6.0, 19.196], [0.011, 1.998, 19.196], [4.013, 6.0, 19.196], [4.013, 1.998, 19.196], [6.015, -0.005, 19.197], [6.015, 3.997, 19.197], [2.013, -0.005, 19.197], [2.013, 3.997, 19.197], [4.011, 3.997, 20.457], [4.011, -0.006, 20.457], [0.009, 3.997, 20.457], [0.009, -0.006, 20.457], [6.015, 4.001, 21.721], [6.015, -0.001, 21.72], [2.013, 4.001, 21.721], [2.013, -0.001, 21.721], [4.019, 5.999, 21.704], [4.019, 1.997, 21.704], [0.017, 5.999, 21.704], [0.017, 1.997, 21.704]]}, "structure_relaxed_in_r2scan": {"lattice_angstrom": [[8.005, 0.0, 0.0], [0.0, 8.005, 0.0], [-3.995, -4.009, 38.291]], "species": ["Co", "Co", "Co", "Co", "Si", "Si", "Si", "Si", "Si", "Si", "Si", "Si", "Co", "Co", "Co", "Co", "Te", "Te", "Te", "Te", "Be", "Be", "Be", "Be", "Te", "Te", "Te", "Te", "Be", "Be", "Be", "Be", "Te", "Te", "Te", "Te", "Be", "Be", "Be", "Be", "Te", "Te", "Te", "Te", "Be", "Be", "Be", "Be", "Te", "Te", "Te", "Te", "Be", "Be", "Be", "Be", "Te", "Te", "Te", "Te", "Be", "Be", "Be", "Be", "Te", "Te", "Te", "Te", "Be", "Be", "Be", "Be", "Te", "Te", "Te", "Te", "Be", "Be", "Be", "Be", "Te", "Te", "Te", "Te", "Co", "Co", "Co", "Co", "Si", "Si", "Si", "Si", "Si", "Si", "Si", "Si", "Co", "Co", "Co", "Co", "Si", "Si", "Si", "Si", "Si", "Si", "Si", "Si", "Co", "Co", "Co", "Co", "Si", "Si", "Si", "Si", "Si", "Si", "Si", "Si", "Co", "Co", "Co", "Co", "Si", "Si", "Si", "Si", "Si", "Si", "Si", "Si"], "cartesian_positions_angstrom": [[6.014, 2.007, -15.4], [6.014, 6.009, -15.4], [2.012, 6.009, -15.4], [2.012, 2.007, -15.4], [0.01, 2.002, -14.157], [0.01, 6.004, -14.157], [4.012, 6.004, -14.157], [4.012, 2.002, -14.157], [6.01, 4.008, -14.087], [6.01, 0.005, -14.087], [2.008, 0.005, -14.087], [2.008, 4.008, -14.087], [8.01, 8.006, -12.972], [8.01, 4.004, -12.972], [4.008, 4.004, -12.972], [4.008, 8.006, -12.972], [8.007, 2.002, -11.326], [8.007, 6.004, -11.326], [4.005, 6.004, -11.326], [4.005, 2.002, -11.326], [6.005, 2.001, -9.933], [2.003, 6.004, -9.933], [2.003, 2.001, -9.933], [6.005, 6.004, -9.933], [6.004, 8.005, -8.513], [2.002, 0.0, -8.513], [2.002, 4.003, -8.514], [6.004, 4.003, -8.514], [8.005, 0.0, -7.088], [4.003, 0.0, -7.088], [8.005, 4.003, -7.09], [4.003, 4.003, -7.09], [4.003, 6.003, -5.669], [4.003, 2.002, -5.669], [0.0, 6.003, -5.669], [0.0, 2.002, -5.669], [6.004, 2.001, -4.245], [6.004, 6.004, -4.245], [2.001, 2.001, -4.245], [2.001, 6.004, -4.245], [6.004, 4.002, -2.83], [6.004, 8.005, -2.83], [2.001, 4.002, -2.83], [2.001, 8.005, -2.83], [0.0, 0.0, -1.415], [0.0, 4.002, -1.415], [4.002, 0.0, -1.415], [4.002, 4.002, -1.415], [0.0, 2.001, 0.0], [0.0, 6.004, 0.0], [4.002, 2.001, 0.0], [4.002, 6.004, 0.0], [2.001, 6.004, 1.415], [2.001, 2.001, 1.415], [6.004, 6.004, 1.415], [6.004, 2.001, 1.415], [2.001, 8.005, 2.83], [2.001, 4.002, 2.83], [6.004, 8.005, 2.83], [6.004, 4.002, 2.83], [4.002, 4.002, 4.245], [4.002, 0.0, 4.245], [8.005, 4.002, 4.245], [8.005, 0.0, 4.245], [4.002, 6.004, 5.674], [4.002, 2.001, 5.674], [-0.001, 6.004, 5.674], [-0.001, 2.001, 5.674], [2.0, 2.001, 7.097], [6.003, 6.003, 7.099], [2.0, 6.003, 7.098], [6.003, 2.001, 7.099], [6.002, -0.001, 8.528], [2.0, -0.001, 8.527], [6.002, 4.002, 8.528], [2.0, 4.002, 8.527], [4.001, -0.001, 9.951], [8.004, -0.001, 9.951], [8.004, 4.001, 9.951], [4.001, 4.001, 9.951], [8.004, 6.002, 11.352], [8.004, 2.0, 11.352], [4.002, 2.0, 11.352], [4.002, 6.002, 11.352], [6.003, 6.002, 13.003], [2.001, 2.0, 13.003], [6.003, 2.0, 13.003], [2.001, 6.002, 13.003], [2.006, 4.001, 14.124], [6.008, -0.001, 14.124], [6.008, 4.001, 14.124], [2.006, -0.001, 14.124], [8.004, 6.0, 14.192], [8.004, 1.998, 14.191], [4.002, 6.0, 14.191], [4.002, 1.998, 14.191], [0.005, 3.999, 15.437], [4.007, 3.999, 15.437], [0.005, -0.003, 15.437], [4.007, -0.003, 15.437], [2.006, -0.005, 16.644], [2.006, 3.998, 16.644], [6.008, -0.005, 16.644], [6.008, 3.998, 16.644], [0.01, 1.998, 16.663], [0.01, 6.0, 16.663], [4.012, 1.998, 16.663], [4.012, 6.0, 16.663], [6.012, 5.999, 17.921], [6.012, 1.996, 17.921], [2.01, 5.999, 17.921], [2.01, 1.996, 17.921], [0.008, 6.001, 19.167], [0.008, 1.999, 19.167], [4.01, 6.001, 19.167], [4.01, 1.999, 19.167], [6.018, -0.005, 19.168], [6.018, 3.998, 19.168], [2.016, -0.005, 19.168], [2.016, 3.998, 19.168], [4.016, 4.0, 20.414], [4.016, -0.002, 20.414], [0.014, 4.0, 20.414], [0.014, -0.002, 20.414], [6.016, 4.001, 21.689], [6.016, -0.001, 21.689], [2.014, 4.001, 21.689], [2.014, -0.001, 21.689], [4.019, 6.001, 21.669], [4.019, 1.998, 21.669], [0.017, 6.001, 21.669], [0.017, 1.998, 21.669]]}}, {"contact_face": "(100)", "contact_strains_percent": [-4.8, -4.8], "area_angstrom2": 64.1, "formula": "Be31Co25Si40Te36", "electron_barrier_eV": 2.35, "hole_barrier_eV": 0.06, "interface_energy_J_per_m2": 1.89, "rough_electron_barriers_at_the_semiconductors_upper_and_lower_faces_from_the_field_in_its_middle_eV": [2.22, 2.48], "k_mesh": [4, 4, 1], "largest_force_eV_per_angstrom": 0.089, "relaxation_settled": true, "thickest_mixed_layer_angstrom": 0.0, "contact_atoms": 65, "contact_atoms_over_3.6_angstrom_from_the_semiconductors": 39, "structure_from_the_learned_potential": {"lattice_angstrom": [[8.005, 0.0, 0.0], [0.0, 8.005, 0.0], [0.588, 2.283, 37.837]], "species": ["Co", "Co", "Co", "Co", "Co", "Si", "Si", "Si", "Si", "Si", "Si", "Si", "Si", "Si", "Si", "Co", "Co", "Co", "Co", "Co", "Be", "Te", "Te", "Te", "Te", "Be", "Be", "Te", "Te", "Te", "Te", "Be", "Be", "Be", "Be", "Te", "Te", "Te", "Te", "Be", "Be", "Be", "Be", "Te", "Te", "Te", "Te", "Be", "Be", "Be", "Be", "Te", "Te", "Te", "Te", "Be", "Be", "Be", "Be", "Te", "Te", "Te", "Te", "Be", "Be", "Be", "Be", "Te", "Te", "Te", "Te", "Be", "Be", "Be", "Be", "Te", "Te", "Te", "Te", "Be", "Be", "Be", "Te", "Te", "Te", "Te", "Be", "Co", "Co", "Co", "Co", "Co", "Si", "Si", "Si", "Si", "Si", "Si", "Si", "Si", "Si", "Si", "Co", "Co", "Co", "Co", "Co", "Si", "Si", "Si", "Si", "Si", "Si", "Si", "Si", "Si", "Si", "Co", "Co", "Co", "Co", "Co", "Si", "Si", "Si", "Si", "Si", "Si", "Si", "Si", "Si", "Si"], "cartesian_positions_angstrom": [[4.06, 6.001, -16.182], [7.304, 7.679, -16.02], [2.548, 1.278, -16.002], [5.781, 2.794, -16.029], [0.735, 4.449, -15.989], [5.647, 6.84, -14.784], [3.295, 7.605, -14.747], [4.88, 4.441, -14.762], [2.47, 5.231, -14.754], [0.94, 0.417, -14.578], [6.477, 1.19, -14.464], [4.125, 2.024, -14.51], [8.044, 6.071, -14.482], [1.71, 2.866, -14.549], [7.228, 3.657, -14.429], [0.127, 2.008, -13.23], [1.86, 6.734, -13.249], [4.762, 0.19, -13.211], [6.23, 5.389, -13.2], [3.401, 3.818, -13.246], [7.683, 3.934, -12.117], [4.034, 6.03, -11.841], [8.018, 6.16, -11.505], [4.026, 2.003, -11.393], [8.011, 1.958, -10.831], [2.159, 1.956, -9.636], [5.862, 2.053, -9.639], [2.063, 4.088, -8.525], [5.946, 7.934, -8.5], [2.038, 7.874, -8.488], [5.974, 4.148, -8.492], [0.019, 3.995, -7.145], [7.995, 0.015, -7.138], [4.009, 4.004, -7.077], [3.995, -0.001, -7.064], [4.002, 6.001, -5.618], [4.002, 2.003, -5.63], [0.001, 6.004, -5.66], [0.001, 2.006, -5.661], [6.004, 2.001, -4.245], [6.004, 6.004, -4.245], [2.001, 2.001, -4.245], [2.001, 6.004, -4.245], [6.004, 4.002, -2.83], [6.004, 8.005, -2.83], [2.001, 4.002, -2.83], [2.001, 8.005, -2.83], [0.0, 0.0, -1.415], [0.0, 4.002, -1.415], [4.002, 0.0, -1.415], [4.002, 4.002, -1.415], [0.0, 2.001, 0.0], [0.0, 6.004, 0.0], [4.002, 2.001, 0.0], [4.002, 6.004, 0.0], [2.001, 6.004, 1.415], [2.001, 2.001, 1.415], [6.004, 6.004, 1.415], [6.004, 2.001, 1.415], [2.001, 8.005, 2.83], [2.001, 4.002, 2.83], [6.004, 8.005, 2.83], [6.004, 4.002, 2.83], [4.002, 4.002, 4.245], [4.002, 0.0, 4.245], [8.005, 4.002, 4.245], [8.005, 0.0, 4.245], [3.996, 6.002, 5.668], [4.0, 2.002, 5.647], [-0.004, 6.005, 5.659], [0.004, 1.996, 5.623], [6.018, 1.918, 7.051], [1.986, 1.936, 7.073], [5.997, 6.064, 7.113], [1.994, 6.084, 7.122], [5.993, 3.942, 8.454], [1.923, 3.976, 8.483], [6.146, 0.026, 8.521], [1.92, 0.041, 8.543], [4.044, 0.086, 9.652], [3.951, 3.874, 9.807], [7.932, 3.972, 9.926], [4.142, 5.994, 10.941], [3.97, 1.963, 11.362], [0.027, 6.023, 11.448], [7.918, 2.299, 11.793], [2.168, 5.69, 12.282], [2.067, 1.358, 13.109], [5.706, 2.687, 13.26], [0.608, 4.301, 13.359], [6.981, 7.49, 13.378], [4.035, 5.906, 13.354], [3.025, 7.615, 14.324], [3.867, 1.951, 14.383], [2.348, 5.108, 14.64], [4.765, 4.277, 14.683], [7.901, 5.951, 14.767], [5.436, 6.752, 14.839], [0.649, 0.361, 14.612], [6.229, 1.12, 14.774], [1.462, 2.733, 14.749], [7.102, 3.531, 14.837], [1.635, 6.851, 16.035], [3.174, 3.368, 16.06], [4.407, 0.411, 16.066], [6.3, 5.155, 16.196], [7.875, 1.878, 16.152], [6.211, 1.12, 17.459], [3.032, 7.538, 17.697], [7.955, 5.963, 17.488], [4.699, 4.295, 17.54], [1.504, 2.714, 17.49], [2.336, 5.107, 17.327], [7.131, 3.533, 17.57], [3.857, 1.928, 17.694], [0.671, 0.332, 17.567], [5.394, 6.746, 17.518], [7.023, 7.53, 18.89], [3.784, 5.847, 18.961], [0.825, 4.367, 18.893], [5.527, 2.719, 18.961], [2.215, 1.163, 19.028], [3.878, 1.948, 20.364], [0.618, 0.332, 20.381], [5.472, 6.672, 20.33], [2.264, 5.14, 20.523], [7.151, 3.528, 20.303], [7.876, 5.926, 20.266], [4.714, 4.31, 20.399], [1.505, 2.76, 20.454], [6.292, 1.126, 20.379], [2.997, 7.502, 20.373]]}, "structure_relaxed_in_r2scan": {"lattice_angstrom": [[8.005, 0.0, 0.0], [0.0, 8.005, 0.0], [0.597, 2.282, 37.788]], "species": ["Co", "Co", "Co", "Co", "Co", "Si", "Si", "Si", "Si", "Si", "Si", "Si", "Si", "Si", "Si", "Co", "Co", "Co", "Co", "Co", "Be", "Te", "Te", "Te", "Te", "Be", "Be", "Te", "Te", "Te", "Te", "Be", "Be", "Be", "Be", "Te", "Te", "Te", "Te", "Be", "Be", "Be", "Be", "Te", "Te", "Te", "Te", "Be", "Be", "Be", "Be", "Te", "Te", "Te", "Te", "Be", "Be", "Be", "Be", "Te", "Te", "Te", "Te", "Be", "Be", "Be", "Be", "Te", "Te", "Te", "Te", "Be", "Be", "Be", "Be", "Te", "Te", "Te", "Te", "Be", "Be", "Be", "Te", "Te", "Te", "Te", "Be", "Co", "Co", "Co", "Co", "Co", "Si", "Si", "Si", "Si", "Si", "Si", "Si", "Si", "Si", "Si", "Co", "Co", "Co", "Co", "Co", "Si", "Si", "Si", "Si", "Si", "Si", "Si", "Si", "Si", "Si", "Co", "Co", "Co", "Co", "Co", "Si", "Si", "Si", "Si", "Si", "Si", "Si", "Si", "Si", "Si"], "cartesian_positions_angstrom": [[4.059, 5.993, -16.145], [7.285, 7.707, -15.983], [2.514, 1.29, -15.982], [5.915, 2.86, -15.964], [0.678, 4.32, -15.945], [5.633, 6.859, -14.761], [3.28, 7.606, -14.746], [4.9, 4.464, -14.734], [2.451, 5.195, -14.761], [0.937, 0.407, -14.56], [6.479, 1.185, -14.432], [4.144, 2.041, -14.564], [8.038, 6.064, -14.538], [1.719, 2.834, -14.489], [7.229, 3.666, -14.289], [0.128, 1.984, -13.159], [1.844, 6.712, -13.258], [4.753, 0.244, -13.209], [6.247, 5.407, -13.163], [3.404, 3.797, -13.241], [7.685, 3.907, -12.038], [4.04, 6.057, -11.887], [8.042, 6.154, -11.502], [4.015, 2.016, -11.403], [8.01, 1.922, -10.77], [2.176, 1.951, -9.647], [5.85, 2.069, -9.641], [2.046, 4.07, -8.508], [5.955, 7.956, -8.486], [2.045, 7.892, -8.461], [5.964, 4.138, -8.467], [0.006, 4.0, -7.134], [8.001, 0.008, -7.122], [3.999, 4.013, -7.066], [4.001, -0.007, -7.047], [4.002, 6.003, -5.625], [4.002, 2.008, -5.639], [0.0, 6.004, -5.671], [0.001, 2.006, -5.67], [6.004, 2.001, -4.245], [6.004, 6.004, -4.245], [2.001, 2.001, -4.245], [2.001, 6.004, -4.245], [6.004, 4.002, -2.83], [6.004, 8.005, -2.83], [2.001, 4.002, -2.83], [2.001, 8.005, -2.83], [0.0, 0.0, -1.415], [0.0, 4.002, -1.415], [4.002, 0.0, -1.415], [4.002, 4.002, -1.415], [0.0, 2.001, 0.0], [0.0, 6.004, 0.0], [4.002, 2.001, 0.0], [4.002, 6.004, 0.0], [2.001, 6.004, 1.415], [2.001, 2.001, 1.415], [6.004, 6.004, 1.415], [6.004, 2.001, 1.415], [2.001, 8.005, 2.83], [2.001, 4.002, 2.83], [6.004, 8.005, 2.83], [6.004, 4.002, 2.83], [4.002, 4.002, 4.245], [4.002, 0.0, 4.245], [8.005, 4.002, 4.245], [8.005, 0.0, 4.245], [3.993, 6.001, 5.68], [3.992, 2.004, 5.66], [-0.007, 6.005, 5.676], [-0.004, 1.997, 5.639], [6.007, 1.923, 7.052], [1.98, 1.94, 7.072], [5.99, 6.067, 7.107], [1.993, 6.084, 7.117], [5.994, 3.946, 8.477], [1.929, 3.982, 8.496], [6.128, 0.025, 8.532], [1.909, 0.043, 8.55], [4.024, 0.067, 9.646], [3.951, 3.888, 9.818], [7.946, 4.005, 9.917], [4.17, 6.013, 10.954], [3.958, 1.949, 11.365], [0.074, 6.051, 11.454], [7.922, 2.303, 11.805], [2.19, 5.762, 12.334], [2.063, 1.325, 13.078], [5.698, 2.692, 13.228], [0.649, 4.289, 13.339], [7.011, 7.494, 13.374], [4.06, 5.865, 13.356], [3.021, 7.6, 14.287], [3.862, 1.958, 14.3], [2.377, 5.058, 14.655], [4.778, 4.248, 14.713], [7.939, 5.946, 14.738], [5.444, 6.781, 14.825], [0.662, 0.342, 14.652], [6.233, 1.132, 14.752], [1.452, 2.705, 14.733], [7.115, 3.543, 14.804], [1.71, 6.803, 16.012], [3.191, 3.273, 16.039], [4.361, 0.471, 16.011], [6.316, 5.186, 16.145], [7.856, 1.888, 16.122], [6.213, 1.142, 17.479], [3.063, 7.506, 17.69], [7.98, 5.957, 17.448], [4.714, 4.298, 17.481], [1.492, 2.679, 17.506], [2.366, 5.058, 17.375], [7.11, 3.529, 17.527], [3.851, 1.916, 17.726], [0.7, 0.316, 17.473], [5.438, 6.769, 17.492], [7.083, 7.553, 18.849], [3.89, 5.856, 18.942], [0.768, 4.336, 18.832], [5.492, 2.757, 18.957], [2.219, 1.091, 19.019], [3.87, 1.944, 20.359], [0.627, 0.319, 20.43], [5.519, 6.692, 20.303], [2.287, 5.1, 20.368], [7.146, 3.533, 20.276], [7.9, 5.925, 20.156], [4.759, 4.336, 20.452], [1.488, 2.741, 20.381], [6.295, 1.136, 20.325], [3.005, 7.456, 20.379]]}}, {"contact_face": "(110)", "contact_strains_percent": [1.0, -4.8], "area_angstrom2": 96.1, "formula": "Be48Co37Si69Te54", "electron_barrier_eV": 2.3, "hole_barrier_eV": 0.11, "interface_energy_J_per_m2": 1.9, "rough_electron_barriers_at_the_semiconductors_upper_and_lower_faces_from_the_field_in_its_middle_eV": [2.46, 2.14], "k_mesh": [4, 4, 1], "largest_force_eV_per_angstrom": 0.109, "relaxation_settled": true, "thickest_mixed_layer_angstrom": 0.5, "contact_atoms": 106, "contact_atoms_over_3.6_angstrom_from_the_semiconductors": 70, "structure_from_the_learned_potential": {"lattice_angstrom": [[4.002, 8.005, 0.0], [-8.005, 8.005, 0.0], [3.79, 0.219, 38.697]], "species": ["Si", "Si", "Si", "Si", "Si", "Co", "Si", "Co", "Co", "Co", "Si", "Si", "Si", "Co", "Si", "Si", "Si", "Be", "Si", "Si", "Si", "Si", "Si", "Si", "Co", "Co", "Si", "Co", "Co", "Co", "Co", "Te", "Te", "Te", "Te", "Te", "Te", "Be", "Be", "Be", "Be", "Be", "Te", "Te", "Te", "Te", "Te", "Te", "Be", "Be", "Be", "Be", "Be", "Be", "Te", "Te", "Te", "Te", "Te", "Te", "Be", "Be", "Be", "Be", "Be", "Be", "Te", "Te", "Te", "Te", "Te", "Te", "Be", "Be", "Be", "Be", "Be", "Be", "Te", "Te", "Te", "Te", "Te", "Te", "Be", "Be", "Be", "Be", "Be", "Be", "Te", "Te", "Te", "Te", "Te", "Te", "Be", "Be", "Be", "Be", "Be", "Be", "Te", "Te", "Te", "Te", "Te", "Te", "Be", "Be", "Be", "Be", "Be", "Be", "Te", "Te", "Te", "Te", "Te", "Te", "Be", "Be", "Be", "Te", "Te", "Te", "Te", "Te", "Be", "Te", "Be", "Be", "Co", "Co", "Co", "Co", "Co", "Co", "Si", "Si", "Si", "Si", "Si", "Si", "Si", "Si", "Si", "Si", "Co", "Co", "Co", "Co", "Si", "Si", "Si", "Si", "Si", "Si", "Si", "Si", "Si", "Si", "Co", "Co", "Co", "Co", "Co", "Co", "Si", "Si", "Si", "Si", "Si", "Si", "Si", "Si", "Si", "Si", "Co", "Co", "Co", "Co", "Co", "Si", "Si", "Si", "Si", "Si", "Si", "Si", "Si", "Si", "Si", "Co", "Co", "Co", "Co", "Co", "Si", "Si", "Si", "Si", "Si", "Si", "Si", "Si", "Si", "Si"], "cartesian_positions_angstrom": [[2.915, 6.285, -15.567], [-3.823, 11.691, -15.562], [-5.909, 7.848, -15.524], [0.932, 2.163, -15.513], [-0.298, 4.648, -15.488], [1.963, 4.208, -15.484], [-2.743, 9.433, -15.474], [-0.508, 9.017, -15.44], [-1.312, 2.598, -15.422], [-2.857, 13.754, -15.45], [1.69, 8.505, -15.421], [-4.631, 5.328, -15.404], [-1.39, 6.953, -15.416], [-3.678, 7.369, -15.378], [0.474, 11.056, -15.376], [1.274, 5.409, -13.731], [-0.724, 1.313, -13.689], [0.178, 7.944, -13.599], [-3.372, 15.066, -13.672], [-4.34, 8.608, -13.631], [-2.196, 12.517, -13.654], [-1.157, 10.15, -13.65], [-3.024, 6.194, -13.622], [-1.836, 3.842, -13.643], [-6.496, 9.01, -13.637], [-4.471, 12.997, -13.623], [-5.575, 11.018, -13.606], [2.425, 7.28, -13.577], [-3.359, 10.649, -13.561], [-0.832, 5.785, -13.517], [-4.043, 4.15, -13.242], [0.686, 2.461, -11.666], [0.264, 10.053, -11.549], [-4.135, 5.862, -11.281], [-4.341, 14.02, -11.292], [-3.613, 9.778, -11.194], [-0.294, 6.426, -11.191], [-2.202, 14.03, -9.969], [-5.709, 9.981, -9.897], [-1.669, 9.977, -9.87], [1.729, 6.05, -9.796], [-2.164, 6.0, -9.721], [-6.02, 7.994, -8.534], [-1.997, 3.932, -8.556], [1.985, 8.075, -8.545], [-1.971, 12.026, -8.532], [1.988, 3.975, -8.493], [-1.966, 8.04, -8.379], [3.924, 7.995, -7.116], [-0.068, 3.981, -7.092], [-3.921, 4.032, -7.107], [-3.998, 12.018, -7.091], [-4.014, 8.021, -7.054], [0.094, 7.978, -7.038], [-0.007, 1.982, -5.663], [0.011, 5.976, -5.643], [0.001, 10.021, -5.66], [-4.0, 6.013, -5.657], [-4.014, 10.024, -5.659], [-3.994, 14.008, -5.67], [-2.001, 14.008, -4.245], [-6.004, 10.006, -4.245], [2.001, 6.004, -4.245], [-2.001, 2.001, -4.245], [-2.001, 6.004, -4.245], [-2.001, 10.006, -4.245], [-6.004, 8.005, -2.83], [-6.004, 12.007, -2.83], [2.001, 8.005, -2.83], [-2.001, 4.002, -2.83], [-2.001, 8.005, -2.83], [-2.001, 12.007, -2.83], [-4.002, 4.002, -1.415], [-4.002, 8.005, -1.415], [-4.002, 12.007, -1.415], [0.0, 0.0, -1.415], [0.0, 4.002, -1.415], [0.0, 8.005, -1.415], [-4.002, 6.004, 0.0], [-4.002, 10.006, 0.0], [-4.002, 14.008, 0.0], [0.0, 2.001, 0.0], [0.0, 6.004, 0.0], [0.0, 10.006, 0.0], [-2.001, 2.001, 1.415], [-2.001, 6.004, 1.415], [-2.001, 10.006, 1.415], [-6.004, 6.004, 1.415], [-6.004, 10.006, 1.415], [2.001, 6.004, 1.415], [-2.001, 4.002, 2.83], [-2.001, 8.005, 2.83], [-2.001, 12.007, 2.83], [-6.004, 8.005, 2.83], [-6.004, 12.007, 2.83], [2.001, 8.005, 2.83], [0.0, 0.0, 4.245], [0.0, 4.002, 4.245], [0.0, 8.005, 4.245], [-4.002, 4.002, 4.245], [-4.002, 8.005, 4.245], [-4.002, 12.007, 4.245], [-0.011, 2.004, 5.627], [-0.02, 5.99, 5.638], [-0.009, 10.011, 5.668], [-4.004, 5.996, 5.666], [-3.98, 10.009, 5.657], [-3.987, 14.008, 5.65], [-6.012, 9.961, 7.024], [1.988, 6.056, 7.045], [-1.982, 1.997, 7.115], [-2.006, 5.958, 7.12], [-5.999, 6.028, 7.136], [-2.001, 10.016, 7.158], [2.01, 7.989, 8.432], [1.971, 3.99, 8.436], [-1.884, 7.948, 8.522], [-6.088, 8.066, 8.507], [-1.96, 12.041, 8.58], [-2.07, 3.971, 8.567], [-3.978, 8.07, 9.673], [-4.033, 12.103, 9.778], [-0.034, 4.16, 9.796], [-4.358, 14.112, 11.103], [-3.558, 9.994, 11.238], [1.042, 9.514, 11.264], [-0.659, 6.026, 11.406], [-4.782, 6.478, 11.537], [1.58, 7.048, 11.724], [0.579, 2.706, 11.793], [-1.236, 9.981, 12.001], [-4.32, 4.285, 12.225], [-0.349, 4.425, 13.524], [0.472, 10.812, 13.556], [2.899, 6.04, 13.594], [-2.665, 9.261, 13.609], [1.697, 8.429, 13.678], [-5.849, 7.538, 13.693], [-7.994, 8.041, 13.727], [1.927, 4.048, 13.729], [-3.608, 7.235, 13.764], [-2.53, 4.799, 13.767], [-1.773, 11.371, 13.792], [-1.301, 2.47, 13.775], [-2.894, 13.551, 13.797], [-4.897, 9.545, 13.777], [0.709, 6.33, 13.791], [-0.572, 8.767, 13.832], [-5.51, 10.828, 15.506], [-0.738, 1.215, 15.541], [0.146, 7.598, 15.567], [-3.069, 6.0, 15.568], [0.278, 3.265, 15.571], [-0.86, 5.54, 15.586], [-0.082, 11.962, 15.609], [-3.273, 10.357, 15.594], [-6.483, 8.739, 15.594], [-4.51, 12.878, 15.615], [-5.31, 6.458, 15.616], [2.387, 7.113, 15.64], [-2.109, 8.073, 15.634], [1.04, 9.705, 15.668], [-2.3, 12.406, 15.7], [-5.892, 7.632, 17.495], [-0.284, 4.401, 17.47], [-2.705, 9.204, 17.487], [2.914, 6.014, 17.514], [0.493, 10.812, 17.501], [-1.27, 2.36, 17.514], [-3.67, 7.143, 17.516], [1.94, 3.961, 17.501], [-0.473, 8.748, 17.535], [-2.867, 13.584, 17.556], [-1.728, 11.254, 17.566], [3.887, 8.075, 17.51], [-2.511, 4.854, 17.522], [-4.93, 9.686, 17.496], [0.689, 6.454, 17.531], [-5.5, 10.831, 19.404], [0.095, 7.594, 19.428], [-2.293, 12.424, 19.441], [-0.686, 1.218, 19.404], [-3.091, 5.997, 19.418], [-0.857, 5.539, 19.428], [-3.279, 10.368, 19.405], [2.333, 7.17, 19.427], [-0.069, 11.956, 19.416], [-6.468, 8.777, 19.407], [-5.318, 6.475, 19.413], [0.281, 3.273, 19.432], [-2.13, 8.061, 19.407], [-4.52, 12.876, 19.43], [1.093, 9.642, 19.402], [2.914, 6.02, 21.334], [0.51, 10.775, 21.294], [-5.894, 7.641, 21.319], [-0.285, 4.412, 21.396], [-2.712, 9.214, 21.305], [-0.476, 8.742, 21.327], [-2.868, 13.584, 21.306], [-1.262, 2.358, 21.321], [-3.656, 7.15, 21.307], [1.934, 3.964, 21.32], [-4.942, 9.686, 21.323], [0.696, 6.468, 21.347], [-1.717, 11.254, 21.302], [3.881, 8.077, 21.327], [-2.505, 4.835, 21.301]]}, "structure_relaxed_in_r2scan": {"lattice_angstrom": [[4.002, 8.005, 0.0], [-8.005, 8.005, 0.0], [3.756, 0.207, 38.711]], "species": ["Si", "Si", "Si", "Si", "Si", "Co", "Si", "Co", "Co", "Co", "Si", "Si", "Si", "Co", "Si", "Si", "Si", "Be", "Si", "Si", "Si", "Si", "Si", "Si", "Co", "Co", "Si", "Co", "Co", "Co", "Co", "Te", "Te", "Te", "Te", "Te", "Te", "Be", "Be", "Be", "Be", "Be", "Te", "Te", "Te", "Te", "Te", "Te", "Be", "Be", "Be", "Be", "Be", "Be", "Te", "Te", "Te", "Te", "Te", "Te", "Be", "Be", "Be", "Be", "Be", "Be", "Te", "Te", "Te", "Te", "Te", "Te", "Be", "Be", "Be", "Be", "Be", "Be", "Te", "Te", "Te", "Te", "Te", "Te", "Be", "Be", "Be", "Be", "Be", "Be", "Te", "Te", "Te", "Te", "Te", "Te", "Be", "Be", "Be", "Be", "Be", "Be", "Te", "Te", "Te", "Te", "Te", "Te", "Be", "Be", "Be", "Be", "Be", "Be", "Te", "Te", "Te", "Te", "Te", "Te", "Be", "Be", "Be", "Te", "Te", "Te", "Te", "Te", "Be", "Te", "Be", "Be", "Co", "Co", "Co", "Co", "Co", "Co", "Si", "Si", "Si", "Si", "Si", "Si", "Si", "Si", "Si", "Si", "Co", "Co", "Co", "Co", "Si", "Si", "Si", "Si", "Si", "Si", "Si", "Si", "Si", "Si", "Co", "Co", "Co", "Co", "Co", "Co", "Si", "Si", "Si", "Si", "Si", "Si", "Si", "Si", "Si", "Si", "Co", "Co", "Co", "Co", "Co", "Si", "Si", "Si", "Si", "Si", "Si", "Si", "Si", "Si", "Si", "Co", "Co", "Co", "Co", "Co", "Si", "Si", "Si", "Si", "Si", "Si", "Si", "Si", "Si", "Si"], "cartesian_positions_angstrom": [[3.046, 6.294, -15.561], [-3.77, 11.686, -15.527], [-5.885, 7.842, -15.557], [0.982, 2.21, -15.516], [-0.22, 4.699, -15.479], [2.021, 4.254, -15.467], [-2.663, 9.419, -15.455], [-0.411, 8.988, -15.407], [-1.252, 2.677, -15.468], [-2.754, 13.709, -15.479], [1.816, 8.56, -15.449], [-4.54, 5.306, -15.386], [-1.359, 6.979, -15.428], [-3.647, 7.381, -15.371], [0.517, 11.049, -15.372], [1.382, 5.588, -13.724], [-0.773, 1.51, -13.635], [0.406, 7.852, -13.674], [-3.068, 14.883, -13.567], [-4.386, 8.629, -13.647], [-2.147, 12.486, -13.634], [-1.073, 10.103, -13.603], [-2.991, 6.217, -13.585], [-1.796, 3.893, -13.67], [-6.588, 8.955, -13.667], [-4.429, 13.015, -13.589], [-5.543, 10.994, -13.6], [2.734, 7.395, -13.596], [-3.308, 10.601, -13.562], [-0.782, 5.846, -13.54], [-3.981, 4.128, -13.202], [0.701, 2.528, -11.667], [0.265, 10.06, -11.443], [-4.094, 5.86, -11.26], [-4.356, 14.124, -11.246], [-3.665, 9.73, -11.19], [-0.274, 6.358, -11.185], [-2.189, 14.035, -9.95], [-5.727, 9.976, -9.865], [-1.703, 9.973, -9.846], [1.721, 6.037, -9.758], [-2.132, 5.991, -9.712], [-6.03, 7.992, -8.518], [-1.989, 3.93, -8.539], [1.957, 8.071, -8.518], [-1.987, 12.023, -8.534], [1.978, 3.973, -8.489], [-1.979, 8.028, -8.376], [3.915, 7.994, -7.099], [-0.067, 3.983, -7.07], [-3.93, 4.028, -7.096], [-4.002, 12.019, -7.084], [-4.023, 8.017, -7.044], [0.065, 7.969, -7.019], [-0.011, 1.983, -5.664], [0.006, 5.975, -5.636], [-0.002, 10.019, -5.663], [-4.005, 6.008, -5.659], [-4.017, 10.024, -5.664], [-3.997, 14.008, -5.673], [-2.001, 14.008, -4.245], [-6.004, 10.006, -4.245], [2.001, 6.004, -4.245], [-2.001, 2.001, -4.245], [-2.001, 6.004, -4.245], [-2.001, 10.006, -4.245], [-6.004, 8.005, -2.83], [-6.004, 12.007, -2.83], [2.001, 8.005, -2.83], [-2.001, 4.002, -2.83], [-2.001, 8.005, -2.83], [-2.001, 12.007, -2.83], [-4.002, 4.002, -1.415], [-4.002, 8.005, -1.415], [-4.002, 12.007, -1.415], [0.0, 0.0, -1.415], [0.0, 4.002, -1.415], [0.0, 8.005, -1.415], [-4.002, 6.004, 0.0], [-4.002, 10.006, 0.0], [-4.002, 14.008, 0.0], [0.0, 2.001, 0.0], [0.0, 6.004, 0.0], [0.0, 10.006, 0.0], [-2.001, 2.001, 1.415], [-2.001, 6.004, 1.415], [-2.001, 10.006, 1.415], [-6.004, 6.004, 1.415], [-6.004, 10.006, 1.415], [2.001, 6.004, 1.415], [-2.001, 4.002, 2.83], [-2.001, 8.005, 2.83], [-2.001, 12.007, 2.83], [-6.004, 8.005, 2.83], [-6.004, 12.007, 2.83], [2.001, 8.005, 2.83], [0.0, 0.0, 4.245], [0.0, 4.002, 4.245], [0.0, 8.005, 4.245], [-4.002, 4.002, 4.245], [-4.002, 8.005, 4.245], [-4.002, 12.007, 4.245], [-0.01, 2.002, 5.626], [-0.027, 5.996, 5.642], [-0.022, 10.016, 5.669], [-4.014, 5.996, 5.669], [-3.996, 10.01, 5.657], [-3.989, 14.009, 5.647], [-6.025, 9.975, 7.025], [1.992, 6.042, 7.022], [-1.991, 2.009, 7.082], [-2.015, 5.958, 7.104], [-6.017, 6.002, 7.127], [-2.015, 10.031, 7.139], [2.002, 7.999, 8.39], [1.957, 3.991, 8.428], [-1.953, 7.962, 8.482], [-6.089, 8.056, 8.488], [-1.981, 12.032, 8.576], [-2.057, 3.973, 8.553], [-4.004, 8.072, 9.752], [-4.058, 12.063, 9.784], [-0.033, 4.181, 9.787], [-4.356, 14.043, 11.113], [-3.596, 9.995, 11.273], [1.0, 9.61, 11.294], [-0.572, 6.05, 11.403], [-4.73, 6.453, 11.584], [1.658, 7.07, 11.785], [0.573, 2.686, 11.78], [-1.282, 9.969, 12.055], [-4.291, 4.212, 12.228], [-0.294, 4.445, 13.534], [0.543, 10.771, 13.604], [2.977, 6.051, 13.622], [-2.646, 9.27, 13.662], [1.737, 8.455, 13.637], [-5.819, 7.512, 13.741], [-7.949, 8.084, 13.735], [1.971, 4.045, 13.752], [-3.577, 7.245, 13.808], [-2.498, 4.787, 13.783], [-1.734, 11.369, 13.823], [-1.228, 2.458, 13.764], [-2.841, 13.528, 13.836], [-4.891, 9.533, 13.78], [0.775, 6.347, 13.815], [-0.54, 8.738, 13.811], [-5.472, 10.831, 15.522], [-0.687, 1.218, 15.563], [0.179, 7.607, 15.573], [-3.022, 5.994, 15.581], [0.31, 3.272, 15.594], [-0.814, 5.548, 15.606], [-0.044, 11.955, 15.637], [-3.245, 10.361, 15.609], [-6.437, 8.745, 15.63], [-4.476, 12.885, 15.643], [-5.266, 6.442, 15.653], [2.42, 7.133, 15.667], [-2.071, 8.069, 15.658], [1.091, 9.692, 15.687], [-2.266, 12.403, 15.742], [-5.855, 7.631, 17.538], [-0.243, 4.41, 17.507], [-2.667, 9.218, 17.505], [2.939, 6.015, 17.552], [0.54, 10.818, 17.54], [-1.225, 2.367, 17.533], [-3.628, 7.156, 17.52], [1.979, 3.963, 17.505], [-0.434, 8.764, 17.544], [-2.841, 13.6, 17.583], [-1.683, 11.25, 17.606], [3.917, 8.066, 17.532], [-2.475, 4.854, 17.531], [-4.892, 9.683, 17.501], [0.717, 6.466, 17.546], [-5.472, 10.836, 19.413], [0.118, 7.609, 19.451], [-2.25, 12.437, 19.473], [-0.651, 1.214, 19.433], [-3.042, 6.007, 19.419], [-0.815, 5.548, 19.455], [-3.246, 10.394, 19.415], [2.358, 7.182, 19.447], [-0.024, 11.971, 19.444], [-6.437, 8.794, 19.432], [-5.27, 6.465, 19.435], [0.306, 3.264, 19.454], [-2.098, 8.066, 19.416], [-4.486, 12.87, 19.447], [1.126, 9.634, 19.419], [2.939, 6.035, 21.346], [0.556, 10.771, 21.318], [-5.834, 7.653, 21.331], [-0.252, 4.402, 21.407], [-2.691, 9.224, 21.307], [-0.445, 8.753, 21.363], [-2.836, 13.612, 21.34], [-1.214, 2.344, 21.366], [-3.605, 7.144, 21.316], [1.965, 3.995, 21.316], [-4.908, 9.707, 21.335], [0.705, 6.469, 21.367], [-1.684, 11.252, 21.342], [3.932, 8.066, 21.356], [-2.472, 4.818, 21.299]]}}], "notes_on_the_results": {"notes": ["in cells 1, 2, 3 and 4 the two interfaces together are rich in the semiconductor's anions, as the search could choose among a face's endings and add atoms; a real contact with fewer to draw on could have another barrier", "at hole barriers under 0.00 eV the Fermi level is inside r²SCAN's own valence band, whose holes may hold the barrier up", "the search could add or remove atoms at the chemical potentials given, as if from a reservoir, and the interface energy includes what that gained; had the two crystals been their only source, with pure elements left over, the same cells would give 2.08 J/m², or less if those elements reacted in turn"]}, "run_times": ["structure search with the learned potential PET-MAD, 5 runs (132 to 208 atoms): 666 to 1,115 s each on 16 vCPUs (AMD EPYC).", "r²SCAN relaxation in our DFT code, 4 runs (132 to 208 atoms): 77 to 1,630 s each on 16 vCPUs (AMD EPYC, Intel Xeon).", "r²SCAN single point in our DFT code (139 atoms): 386 s on 16 vCPUs (AMD EPYC).", "r²SCAN single point in our DFT code, 2 runs (132 atoms): 140 to 154 s each on 16 vCPUs (AMD EPYC).", "r²SCAN single point in our DFT code (208 atoms): 185 s on 60 vCPUs (AMD EPYC)."]}